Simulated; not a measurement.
{"formula": "Zr2InC", "space_group": "P6_3/mmc", "property": "electron–phonon coupling and superconductivity", "method": {"name": "Harmonic phonons and their coupling to the electrons by linear response in r²SCAN, without spin–orbit coupling, and then the isotropic Eliashberg equations, with an assumed μ* of 0.13, the conventional value (arXiv:cond-mat/9604124), which we take at the phonons' root mean square energy", "program": "dft", "known_error": "In our tests on 39 superconductors it gave 0.3 to 5.5 times the measured transition temperature, and typically 1.3 times, on 20 its λ was typically 1.5 times the value inferred from experiment, and a few metals that hardly superconduct, or don't, got transitions of up to 12 K."}, "notes": ["The mesh of phonons stands for a supercell 13 Å wide. The electrons' smearing of 0.4 eV, with which the phonons were calculated, can hide a weak charge-density wave. For the sums over the Fermi surface, the phonons and their coupling were interpolated onto a much denser mesh.", "With an eighth of the points on the mesh for the Fermi surface, λ comes out within 1%. The full mesh's density of states is within 3% of the converged one. The phonons' own mesh wasn't refined. At q = (0, 0, 0.5) and q = (0.5, 0, 0.5) in the reciprocal axes of the cell that is given, where a distortion would double the primitive cell, the phonons are merely interpolated, so an instability there could be missed.", "A transition temperature of zero means that none was found down to 0.1 K."], "values": {"electron_phonon_coupling_lambda": 0.18, "lambda_by_the_element_that_moves": {"Zr": 0.09, "In": 0.06, "C": 0.03}, "three_lowest_branches_share_of_lambda_percent": 17, "most_strongly_coupled_share_of_the_zone_that_gives_half_of_lambda_percent": 38, "superconducting_temperature_K": 0.0, "superconducting_temperature_at_other_mu_star_K": {"0.10": 0, "0.16": 0}, "superconducting_temperature_anisotropic_K": 0.0, "sommerfeld_coefficient_with_phonon_enhancement_mJ_per_K2_per_mol_of_formula_units": 2.9, "states_of_both_spins_at_fermi_level_per_eV_per_atom": 0.26, "plasma_energy_eV": 3.8, "root_mean_square_fermi_speed_1e6_m_per_s": 0.63, "coupling_weighted_logarithmic_mean_phonon_energy_meV": 22, "coupling_weighted_root_mean_square_phonon_energy_meV": 32, "lambda_times_mean_square_phonon_energy_meV2": 180, "phonon_energy_below_which_half_of_lambda_lies_meV": 22, "highest_phonon_energy_meV": 72}, "structure": {"cell": {"a": 3.363, "c": 15.029}, "sites": [["Zr", "4f", "1/3", "2/3", 0.5824], ["In", "2c", "1/3", "2/3", 0.25], ["C", "2a", 0, 0, 0]], "relaxed_in": "r²SCAN", "starting_structure": "a calculated one from the Materials Project"}, "ground_state": {"method": "r²SCAN", "program": "dft", "energy_above_hull_meV_per_atom": 0, "magnetic_order": "none"}, "run_times": {"this_property": ["r²SCAN single point, 2 runs (8 atoms): 6 s (98 k-points) and 10 s (900 k-points) on 4 vCPUs (AMD EPYC).", "r²SCAN relaxation (8 atoms, 363 k-points, 3 steps): 12 s on 4 vCPUs (AMD EPYC).", "r²SCAN DFPT electron–phonon coupling with its ground state, Boltzmann resistivity and Eliashberg equations (8 atoms, 128 k-points, 16-point q-mesh, 3,456-point fine k- and q-mesh): 12 min on 16 vCPUs (AMD EPYC).", "Together these used 3.3 vCPU-hours."]}}